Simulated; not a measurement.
{"formula": "Au2ZnSb", "space_group": "R-3m", "property": "Bader charges", "method": {"name": "r²SCAN, with Bader's analysis of the density", "program": "our DFT code", "known_error": "In our tests on over 100 crystals, our DFT code's and VASP's mean charges of an element differed by 0.01 e in the median, and by about 0.3 e at most, in perchlorates, where our DFT code's match a calculation with all the electrons."}, "notes": ["A Bader charge is not an oxidation state: in a salt it's usually smaller, and in an alloy it also counts how the atoms share the space.", "Our own script averages the atoms' charges, and gives any maximum of the density on a bond between two like atoms of a non-metal or metalloid to those atoms.", "Electrons between the atoms, as in an electride, count as an atom's unless the density has a maximum there.", "The values leave out spin–orbit coupling."], "structure": {"cell": {"a": 4.158, "c": 16.152}, "sites": [["Au", "6c", 0, 0, 0.267], ["Zn", "3a", 0, 0, 0], ["Sb", "3b", 0, 0, 0.5]], "relaxed_in": "r²SCAN", "starting_structure": "a calculated one from the Alexandria database"}, "values": {"mean_charges_e": {"Au": -0.57, "Zn": 0.57, "Sb": 0.57}, "mean_basin_volumes_Å3": {"Au": 22.7, "Zn": 12.7, "Sb": 22.5}}, "ground_state": {"method": "r²SCAN", "program": "our DFT code", "energy_above_hull_meV_per_atom": 117, "magnetic_order": "none"}, "run_times": {"this_property": ["Our DFT code, r²SCAN single point with Bader charges (4 atoms, 2,560 k-points): 27 s on 4 vCPUs (Intel Xeon)."]}}